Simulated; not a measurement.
{"formula": "Li2S", "space_group": "Pnma", "property": "dielectric response", "method": {"name": "r²SCAN perturbation theory, at 0 K", "program": "dft", "known_error": "In our tests against measurements, in r²SCAN, electronic permittivities of main-group and closed-shell compounds were typically 4% too high (65 crystals), and static ones under 20 were 4% off (85, mostly measured at room temperature)."}, "notes": ["The indices and the reflectance, at normal incidence, hold well below the gap and above the vibrations, and the polarisability is by Clausius and Mossotti's relation. A single permittivity is a mean over directions, and the single index and the reflectance follow from the mean electronic permittivity. The principal indices are listed lowest first, and the birefringence is their spread.", "Tensors have x along a and y in the plane of a and b, and a Born tensor is that of the atom at its site's listed position, with a row for each direction of the field. An element's sites are numbered in the structure's order.", "The listed frequencies are harmonic, at Γ and transverse, with each degenerate set given once. Stability away from Γ wasn't calculated.", "The remaining notes are on the crystal's structure and ground state.", "A real form can lie above another if it is made at high pressure or temperature. DFT can also misrank two forms, as r²SCAN puts rutile above anatase, and hcp Co above bcc.", "The gap in r²SCAN is typically 20 to 30% too narrow, by our tests."], "structure": {"cell": {"a": 6.292, "b": 3.802, "c": 7.223}, "sites": [["Li", "4c", 0.0205, 0.25, 0.1647], ["Li", "4c", 0.1409, 0.25, 0.5724], ["S", "4c", 0.255, 0.25, 0.8907]], "relaxed_in": "r²SCAN", "starting_structure": "a calculated one from the Materials Project"}, "values": {"static_permittivity": 13.9, "electronic_permittivity": 4.09, "ionic_permittivity": 9.83, "refractive_index": 2.02, "principal_refractive_indices": [2.016, 2.016, 2.034], "birefringence": 0.019, "reflectance_below_the_gap": 0.114, "electronic_polarisability_Å3_per_formula_unit": 5.23, "static_permittivity_tensor": [[16.4, 0, 0], [0, 14.0, 0], [0, 0, 11.3]], "electronic_permittivity_tensor": [[4.14, 0, 0], [0, 4.07, 0], [0, 0, 4.06]], "born_charges_e": [{"site": "Li1", "mean": 1.16, "tensor": [[1.17, 0, 0.05], [0, 1.21, 0], [0.06, 0, 1.09]]}, {"site": "Li2", "mean": 0.92, "tensor": [[0.92, 0, -0.02], [0, 0.87, 0], [-0.04, 0, 0.96]]}, {"site": "S", "mean": -2.07, "tensor": [[-2.09, 0, 0], [0, -2.08, 0], [-0.08, 0, -2.05]]}], "infrared_active_frequencies_cm-1": [134, 153, 206, 241, 258, 309, 320, 349, 393, 428, 458, 468], "permittivity_that_each_adds": [2.67, 0.68, 3.05, 0.99, 0.55, 0.63, 0.56, 0.22, 0.28, 0.16, 0.02, 0.0], "other_optical_frequencies_cm-1": [82, 135, 140, 170, 207, 209, 219, 223, 238, 244, 252, 262, 301, 363, 367, 379, 401, 410, 417, 419, 469], "highest_polar_longitudinal_frequency_cm-1": 499}, "measured": ["Measured on Li2S (Fm-3m): highest zone-centre phonon 373 cm⁻¹ (powder, Raman spectroscopy)."], "ground_state": {"method": "r²SCAN", "program": "dft", "energy_above_hull_meV_per_atom": 60, "magnetic_order": "none"}, "notes_on_the_results": {"notes": ["Of the 9.83 that the ions add to the mean permittivity, 3.05 comes from the vibration at 206 cm⁻¹ (kinetic energy 81% Li and 19% S), 2.67 from that at 134 cm⁻¹ (74% Li and 26% S) and 0.99 from that at 241 cm⁻¹ (54% Li and 46% S). The polar vibrations' mean frequency, weighted by what each adds and taken over inverse squares, is 183 cm⁻¹.", "The lowest optical vibration's kinetic energy is 74% S and 26% Li, and the highest one's 98% Li.", "The structure's symmetry forbids piezoelectricity.", "The remaining notes are on the crystal's structure and ground state.", "The crystal lies 60 meV per atom above another structure of this formula, a measured one (COD 1539542) in space group Fm-3m."]}, "run_times": {"this_property": ["r²SCAN DFPT Γ-point phonons, permittivity and Born charges with their ground state (12 atoms, 54 k-points, further k-points of its own for the field's response): 16 s on 16 vCPUs (Intel Xeon)."]}}